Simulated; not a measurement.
{"formula": "K4BeAs2", "space_group": "R-3m", "property": "Seebeck coefficient against doping and temperature", "of": {"carriers": "holes"}, "method": {"name": "Boltzmann equation at a constant relaxation time, on HSE06's bands with spin–orbit coupling, as our own script fitted them to its levels and r²SCAN's", "program": "The DFT code and BoltzTraP2 26.3.1", "known_error": "In our only tests with gaps over 1 eV in r²SCAN, on three oxides and TiCoSb, whose gaps reach 2.2 eV, it fell short of all 14 measured coefficients, typically by a third. Our checks add no k-points between the lines that a note describes, so a value can occasionally be off by several times what they show, above all where many bands cross near an edge, as in a supercell."}, "notes": ["Each mass is that of one parabolic band with as many holes and the same conductivity or Seebeck coefficient.", "The values without an axis are for grains of all orientations side by side.", "While one sign of carrier conducts, the coefficient depends on how the relaxation time changes with energy, and not on its length. The second set of values has scattering in proportion to the density of states, which in doped crystals missed measurements by more, nearly always falling short, and sometimes had the wrong sign.", "Doping only moves the Fermi level in the static crystal's bands, which is crude at 10²¹ per cm³. Phonon drag and polarons are left out, and whether the crystal can be so doped or so heated isn't calculated.", "The remaining notes are on the crystal's structure and ground state.", "The gap in r²SCAN+rVV10 is typically 20 to 30% too narrow, by our tests."], "caution": "Some of these results are doubtful; see the notes after them.", "values": {"net_doping_per_cm3": [1e+18, 1e+19, 1e+20, 1e+21], "seebeck_coefficient_microvolt_per_K": {"300 K": [768, 570, 374, 185], "600 K": [812, 614, 415, 214], "900 K": [820, 627, 428, 226]}, "seebeck_coefficient_with_scattering_by_density_of_states_microvolt_per_K": {"300 K": [662, 465, 277, 161], "600 K": [817, 619, 422, 238], "900 K": [584, 651, 456, 259]}, "seebeck_coefficient_by_axis_microvolt_per_K": {"a": {"300 K": [779, 581, 385, 193], "600 K": [817, 619, 420, 218], "900 K": [825, 630, 431, 228]}, "c": {"300 K": [692, 494, 297, 103], "600 K": [740, 541, 342, 138], "900 K": [740, 569, 370, 169]}}, "conductivity_over_relaxation_time_1e18_per_ohm_m_s": {"300 K": [0.0055, 0.055, 0.54, 5.1], "600 K": [0.0044, 0.044, 0.44, 4.2], "900 K": [0.0039, 0.039, 0.39, 3.8]}, "conductivity_over_relaxation_time_by_axis_1e18_per_ohm_m_s": {"a": {"300 K": [0.0072, 0.072, 0.71, 6.9], "600 K": [0.0062, 0.062, 0.62, 6.0], "900 K": [0.0056, 0.056, 0.55, 5.4]}, "c": {"300 K": [0.0021, 0.021, 0.2, 1.4], "600 K": [0.00094, 0.0093, 0.091, 0.73], "900 K": [0.00061, 0.006, 0.059, 0.5]}}, "undoped_seebeck_coefficient_microvolt_per_K": {"900 K": -786}, "undoped_seebeck_coefficient_with_scattering_by_density_of_states_microvolt_per_K": {"900 K": -820}, "undoped_seebeck_coefficient_by_axis_microvolt_per_K": {"a": {"900 K": -755}, "c": {"900 K": -859}}, "undoped_conductivity_over_relaxation_time_1e18_per_ohm_m_s": {"900 K": 0.00093}, "undoped_conductivity_over_relaxation_time_by_axis_1e18_per_ohm_m_s": {"a": {"900 K": 0.00098}, "c": {"900 K": 0.00084}}, "undoped_carriers_of_each_sign_per_cm3": {"900 K": 9900000000000000.0}, "fermi_level_below_the_valence_band_top_eV": {"300 K": [-0.15, -0.09, -0.03, 0.03], "600 K": [-0.37, -0.26, -0.14, -0.01], "900 K": [-0.6, -0.42, -0.24, -0.05]}, "conductivity_mass_in_electron_masses": {"300 K": [5.1, 5.1, 5.2, 5.6], "600 K": [6.3, 6.3, 6.4, 6.6], "900 K": [7.2, 7.2, 7.2, 7.5]}, "seebeck_mass_in_electron_masses": {"300 K": [8.4, 8.4, 8.5, 8.4], "600 K": [5.9, 5.9, 5.8, 5.4], "900 K": [4.4, 4.3, 4.3, 4.0]}, "highest_power_factor_over_relaxation_time_1e10_W_per_m_K2_s": {"300 K": 17, "600 K": 19, "900 K": 19}, "doping_at_that_power_factor_per_cm3": {"300 K": 1e+21, "600 K": 1e+21, "900 K": 1e+21}, "seebeck_coefficient_at_that_power_factor_microvolt_per_K": {"300 K": 185, "600 K": 214, "900 K": 226}, "gap_of_these_bands_eV": 1.55}, "structure": {"cell": {"a": 5.631, "c": 25.733}, "sites": [["K", "6c", 0, 0, 0.2085], ["K", "6c", 0, 0, 0.3756], ["Be", "3a", 0, 0, 0], ["As", "6c", 0, 0, 0.0803]], "relaxed_in": "r²SCAN+rVV10", "starting_structure": "a measured one from the Crystallography Open Database"}, "ground_state": {"method": "r²SCAN+rVV10", "program": "dft", "energy_above_hull_meV_per_atom": 0, "magnetic_order": "none"}, "notes_on_the_results": {"notes": ["The holes are so heavy that they may hop rather than move in bands, which the calculation assumes.", "The bands are r²SCAN's, corrected by a fit to HSE06's own levels at 48 k-points. Near the edges the fit misses a point that is left out of it by about 1 meV, on average.", "The bands have a gap of 1.55 eV, against a gap of 1.34 eV in r²SCAN with spin–orbit coupling.", "Within 0.3 eV of their top, the valence bands have maxima at Γ (one valley) and at Γ (one valley, 0.16 eV lower).", "The sums count the calculated bands' states within 1.2 eV of the band edges, with BoltzTraP2's limit on the Fermi function's argument (fd._FD_XMAX) set to 60. For the second set, our script finds the mean squared velocity at each energy in bins of 0.005 meV, on up to eight randomly shifted k-meshes.", "BoltzTraP2 interpolated the bands from 271 k-points that symmetry leaves distinct, and misses further points near the edges by about 1 meV. The crystal's lattice planes lie up to 8.6 Å apart, so each k-point near a band edge was put on a line of 16 across the zone, at right angles to those planes. As a check, the sums were repeated with lines of half as many, and with a Fourier series that is smoother from one line to the next, each time with other random shifts. That changes the given tables of Seebeck coefficients and conductivities by 1% or less, with a coefficient's size taken as at least 86 μV/K and at most 500.", "At 900 K and light doping, the undoped crystal's own electrons and holes shrink the second set's values. Those values then hang on the gap.", "The undoped values hang on the gap, and the coefficient above all on the assumption that electrons and holes have the same relaxation time. At 900 K they hold only for a perfect crystal, since a real one's defects can outnumber so few carriers. At 300 and 600 K so few carriers cross the gap that they aren't given.", "The highest power factor is sought among the dopings of 10¹⁷ to 10²¹ per cm³ that give the coefficient the carriers' own sign, and leave the Fermi level within 0.5 eV of the gap. At 300, 600 and 900 K it is still rising at one of those limits."]}, "run_times": {"this_property": ["r²SCAN single point, 2 runs (7 atoms): 5 s (49 k-points) and 6 s (196 k-points) on 4 vCPUs (AMD EPYC).", "r²SCAN single point with band energies, 2 runs (7 atoms, 49 k-points): 6 s (bands at 20 k-points) and 8 s (bands at 36 k-points) on 4 vCPUs (AMD EPYC).", "r²SCAN+SOC single point with band energies, 3 runs (7 atoms, 49 k-points): from 11 s (bands at 28 k-points) to 25 s (bands at 73 k-points) on 16 vCPUs (Intel Xeon), summing to 51 s.", "r²SCAN+SOC single point with band energies, 2 runs (7 atoms, 49 k-points): 11 s (bands at 4 k-points) and 18 s (bands at 5 k-points) on 4 vCPUs (Intel Xeon).", "Gaussian-process model of a hybrid's correction to the bands, 3 runs: 1 s each on 4 vCPUs (AMD EPYC), summing to 3 s.", "HSE06+SOC single point with band energies, 2 runs (7 atoms, 25 k-points, light settings): 3.0 min (bands at 19 k-points) and 3.5 min (bands at 24 k-points) on 16 vCPUs (Intel Xeon).", "r²SCAN+SOC single point with band energies (7 atoms, 49 k-points, bands at 178 k-points): 75 s on 16 vCPUs (Intel Xeon).", "BoltzTraP2, band interpolation and Boltzmann transport, 3 runs (7 atoms, 5 bands): from 8 s (179 irreducible k-points) to 11 s (271 irreducible k-points) on 4 vCPUs (AMD EPYC), summing to 28 s.", "BoltzTraP2, band interpolation and search for valleys (7 atoms, 5 bands, 99 irreducible k-points): 3 s on 4 vCPUs (AMD EPYC).", "Together these used 2.4 vCPU-hours."]}}